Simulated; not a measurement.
{"formula": "RbLiNbBr6", "space_group": "P-31c", "property": "effective masses", "method": {"name": "r²SCAN+rVV10 without spin–orbit coupling or phonons, as the bare bands' conductivity masses, averaged over each edge's carriers at 300 K", "program": "The DFT code and BoltzTraP2 26.3.1"}, "notes": ["A carrier's mass is the harmonic mean over directions.", "The distance to the next band is the least at one k-point, among the states within 0.1 eV of the edge.", "A density-of-states mass is that of one band with both spins which would hold as many carriers.", "The moments are held in their order, which a real crystal may have lost at 300 K. Another order, even of nearly the same energy, can halve or double a heavy mass.", "Coordinates of k are in the reciprocal axes of the conventional cell.", "The remaining notes are on the crystal's structure and ground state.", "Without a U, the gap in r²SCAN+rVV10 of a compound with moments on an open d shell can be several times too narrow.", "r²SCAN+rVV10 can choose the wrong magnetic order, or give one to a crystal that really has none."], "caution": "Some of these results are doubtful; see the notes after them.", "structure": {"cell": {"a": 6.875, "c": 14.708}, "sites": [["Rb", "2b", 0, 0, 0], ["Li", "2c", "1/3", "2/3", 0.25], ["Nb", "2d", "2/3", "1/3", 0.25], ["Br", "12i", 0.0115, 0.3789, 0.6483]], "relaxed_in": "r²SCAN+rVV10", "starting_structure": "a calculated one from the Alexandria database"}, "values": {"electron_mass_mₑ": 13, "electron_masses_by_direction_mₑ": {"in the ab plane": 11, "along c": 23}, "electron_density_of_states_mass_mₑ": 11, "effective_density_of_conduction_states_at_300_K_per_cm3": 9.4e+20, "conduction_bottom_at": "M", "distance_to_the_next_conduction_band_of_its_spin_eV": 0.0, "distance_to_the_conduction_bottom_of_the_other_spin_eV": 0.46, "hole_mass_mₑ": 13, "hole_masses_by_direction_mₑ": {"in the ab plane": 11, "along c": 17}, "hole_density_of_states_mass_mₑ": 10, "effective_density_of_valence_states_at_300_K_per_cm3": 8e+20, "valence_top_at": "near k = (0.33, 0.29, 0.25)", "distance_to_the_next_valence_band_of_its_spin_eV": 0.0, "distance_to_the_valence_top_of_the_other_spin_eV": 1.85}, "ground_state": {"method": "r²SCAN+rVV10", "program": "dft", "energy_above_hull_meV_per_atom": 63, "magnetic_order": "ferromagnetic", "kind_of_order_is_decided_in_this_method": false}, "notes_on_the_results": {"notes": ["The conduction band comes within 0.02 eV of its bottom at a point near k = (0.33, 0.29, 0.25) too.", "HSE06 puts the valence top at M, so the holes' masses may differ from these.", "The gap of these bands, 0.48 eV, is well under HSE06's, 1.57, so their edges may be other states than the real ones, or have other shapes.", "The remaining notes are on the crystal's structure and ground state.", "The magnetic order is undecided, since the lowest states are too close to rank with confidence."], "on_the_method": {"known_error": "We have no test on magnets or on bands as narrow as its electrons' and holes', whose masses depend strongly on the functional, and whose real carriers often hop as small polarons."}}, "run_times": {"this_property": ["r²SCAN+rVV10 single point with band energies, 5 runs (18 atoms, 96 k-points, spin-polarised): from 21 s (bands at 17 k-points) to 1.9 min (bands at 320 k-points) on 16 vCPUs (Intel Xeon), summing to 5.3 min.", "BoltzTraP2, band interpolation and Boltzmann transport (18 atoms, 8 bands, 83 irreducible k-points): 3 s on 4 vCPUs (AMD EPYC).", "Together these used 86 vCPU-minutes."]}}